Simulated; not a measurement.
{"formula": "In8SnBi6", "space_group": "R-3", "property": "relaxed structure and formation energy", "method": {"name": "r²SCAN+rVV10", "program": "our DFT code"}, "notes": ["DFT took every step of the relaxation. No distortion of lower symmetry was looked for, except any that an order of spins or orbitals brings, so the crystal may be unstable against one.", "The values with spin–orbit coupling rest on a further run, with no atom moved. All the others leave it out. In our tests on six compounds, our DFT code and VASP differed by 0.01 eV per atom on average in the coupling's effect on the formation energy.", "The hull is built from a list of measured and predicted phases of these elements, in the same method. Most of those were relaxed by a learned potential and then loosely by DFT, which in a few left the potential's cell as it was.", "Without spin–orbit coupling, which lowers free atoms of Tl, Pb, Bi and Po, the cohesive energy is too high.", "The states at the Fermi level are averaged over about 0.1 eV.", "A label such as In1 counts that element's sites, in the structure's order.", "The formation energy is relative to fcc In, grey Sn and rhombohedral Bi.", "Our list of phases has no other structure of this formula, so none was compared."], "caution": "Some of these results are doubtful; see the notes after them.", "structure": {"cell": {"a": 8.039, "c": 25.135}, "sites": [["In", "6c", 0, 0, 0.3338], ["In", "18f", 0.0006, 0.3343, 0.2017], ["Sn", "3a", 0, 0, 0], ["Bi", "18f", -0.0013, 0.3307, 0.0687]], "relaxed_in": "r²SCAN+rVV10", "before_relaxation": {"source": "a calculated one from the Alexandria database", "space_group": "R-3", "cell": {"a": 8.677, "c": 23.11}, "sites": [["In", "6c", 0, 0, 0.3319], ["In", "18f", 0.0011, 0.3307, 0.2087], ["Sn", "3a", 0, 0, 0], ["Bi", "18f", 0.0027, 0.329, 0.0686]]}}, "values": {"formation_energy_eV_per_atom": 0.046, "energy_above_hull_meV_per_atom": 78, "cohesive_energy_eV_per_atom": 2.62, "band_gap_eV": 0.0, "states_at_fermi_level_per_eV_per_atom": 0.43, "unenhanced_sommerfeld_coefficient_mJ_per_K2_per_mol_of_atoms": 1.02, "density_g_per_cm3": 8.11, "volume_Å3_per_atom": 31.26, "magnetic_order": "none", "formation_energy_with_spin_orbit_eV_per_atom": 0.06, "band_gap_with_spin_orbit_eV": 0.0, "states_at_fermi_level_with_spin_orbit_per_eV_per_atom": 0.47, "dimensions_of_bonding": 3, "is_polar": false, "nearest_neighbours_Å": {"In–Bi": 3.1, "Sn–Bi": 3.17}, "neighbours": {"In1": "6 Bi at 3.19 Å [octahedron, angles 86 to 94°]", "In2": "4 Bi at 3.10 to 3.34 Å and 3 In (2 at 3.20 and 1 at 3.22 Å)", "Sn": "6 Bi at 3.17 Å [octahedron, angles 87 to 93°]", "Bi": "6 In at 3.10 to 3.34 Å and 1 Sn at 3.17 Å"}, "lowest_mixture_of_other_formulas": [{"formula": "InBi", "space_group": "F-43m", "share_of_atoms": 0.8, "formation_energy_eV_per_atom": -0.04, "structure_is_from": "the Materials Project"}, {"formula": "In", "share_of_atoms": 0.133}, {"formula": "Sn", "share_of_atoms": 0.067}], "energy_above_that_mixture_meV_per_atom": 78}, "notes_on_the_results": {"notes": ["Started from a learned potential's guess instead, DFT relaxes the crystal into another form, which isn't clearly lower.", "The InBi in the mixture lies 13 meV per atom below a measured form, which is in space group P4/nmm (COD 9008957).", "No moments survive from a start with parallel spins."], "on_the_method": {"known_error": "On compounds with a large volume per atom in our tests, it missed measured formation enthalpies by 0.06 eV per atom and volumes by 1.7% on average. Its competing phases and elements may have used any of our builds. Put on one zero, their energies agreed within 0.13 meV per atom in nine of ten, but about one magnetic run in fifty ended in another state."}}, "run_times": {"relaxation_and_ground_state": ["The learned potential PET-MAD, first guess at the structure, which DFT may not use (15 atoms): 17 s on 4 vCPUs (Intel Xeon).", "Our DFT code, r²SCAN+rVV10 single point, 3 runs (15 atoms): from 22 s (25 k-points, spin-polarised) to 22 s (4×4×4 k-mesh, light settings) on 4 vCPUs (Intel Xeon), summing to 66 s.", "Our DFT code, r²SCAN+rVV10 single point, 5 runs (15 atoms): from 7 s (81 k-points, light settings) to 27 s (200 k-points) on 16 vCPUs (Intel Xeon), summing to 82 s.", "Our DFT code, r²SCAN+rVV10 relaxation, 4 runs (15 atoms): from 12 s (3×3×3 k-mesh, 7 steps) to 46 s (98 k-points, 6 steps) on 16 vCPUs (Intel Xeon), summing to 98 s.", "Our DFT code, r²SCAN+rVV10 single point with band energies (15 atoms, 100 k-points, bands at 90 k-points): 37 s on 16 vCPUs (Intel Xeon).", "Our DFT code, r²SCAN+rVV10 single point with density of states (15 atoms, 50 k-points, 400-point k-mesh for the density of states): 19 s on 16 vCPUs (Intel Xeon).", "Our DFT code, r²SCAN+rVV10+SOC single point with density of states (15 atoms, 50 k-points, 400-point k-mesh for the density of states): 49 s on 16 vCPUs (Intel Xeon).", "Together these used 82 vCPU-minutes."]}}